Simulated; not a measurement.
{"formula": "ZrS2", "space_group": "P-3m1", "property": "quasiparticle band gap", "method": {"name": "G₀W₀ from r²SCAN, without phonons or spin–orbit coupling, but for the values that name the coupling", "program": "dft", "known_error": "In our tests on nine chalcogenides, nitrides and silicides of early transition metals, G₀W₀ from r²SCAN missed the measured gap by 0.15 eV on average, and was usually too wide."}, "notes": ["For the gap with spin–orbit coupling, each band edge is moved as the coupling moves it in r²SCAN.", "The DFT code gives the quasiparticle levels, and our own scripts extrapolate them in plane waves and k-points and interpolate them onto a denser mesh of k-points."], "values": {"band_gap_eV": 1.94, "gap_type": "indirect", "valence_top_at": "Γ", "conduction_bottom_at": "L", "least_direct_gap_eV": 2.61, "least_direct_gap_at": "Γ", "numerical_error_eV": 0.07, "quasiparticle_weight_at_valence_top": 0.75, "quasiparticle_weight_at_conduction_bottom": 0.76, "gap_between_the_same_states_in_r²SCAN_eV": 1.19, "gap_between_the_same_states_with_bare_exchange_eV": 7.9, "band_gap_with_spin_orbit_eV": 1.93, "least_direct_gap_with_spin_orbit_eV": 2.6}, "measured": ["Measured: band gap 1.82 eV.", "Measured: band gap 1.68 eV (n-type).", "Measured: band gap 1.7 eV (1T)."], "structure": {"cell": {"a": 3.674, "c": 5.86}, "sites": [["Zr", "1a", 0, 0, 0], ["S", "2d", "1/3", "2/3", 0.2462]], "relaxed_in": "r²SCAN+rVV10", "starting_structure": "a calculated one from the Materials Project"}, "ground_state": {"method": "r²SCAN+rVV10", "program": "dft", "energy_above_hull_meV_per_atom": 0, "band_gap_eV": 1.16, "magnetic_order": "none"}, "notes_on_the_results": {"notes": ["G₀W₀ starts from r²SCAN without rVV10, whose gap on this structure is 1.18 eV.", "On 240 k-points, with the screening and the empty bands cut off at 100 eV, G₀W₀'s gap is an unconverged 1.85 eV. Extrapolating the mesh, from 144 and 240 points, changes that by +0.03 eV. Extrapolating the basis, by runs with harder PAW files and cutoffs of up to 400 eV on a coarser mesh, and by a remainder that is fitted to higher cutoffs in small cells, changes it by +0.06 eV. The numerical error is about ±0.07 eV, mostly from the basis.", "Spin–orbit coupling changes r²SCAN's gap by under 0.02 eV."]}, "run_times": {"this_property": ["G₀W₀@r²SCAN quasiparticle energies with their ground state, 6 runs (3 atoms): from 5 s (9 k-points, 168 bands, 100 eV screening cutoff) to 4.9 min (240 k-points, 168 bands, 100 eV screening cutoff) on 4 vCPUs (Intel Xeon), summing to 11 min.", "r²SCAN+rVV10 single point with band energies, 2 runs (3 atoms, 144 k-points): 2 s (bands at 2 k-points) and 3 s (bands at 48 k-points) on 4 vCPUs (AMD EPYC).", "r²SCAN single point, 2 runs (3 atoms): 1 s (144 k-points) and 2 s (700 k-points) on 4 vCPUs (AMD EPYC).", "r²SCAN single point with band energies, 3 runs (3 atoms, 144 k-points): from 1 s (bands at 2 k-points) to 2 s (bands at 41 k-points) on 4 vCPUs (AMD EPYC), summing to 5 s.", "r²SCAN+SOC single point with band energies (3 atoms, 144 k-points, with a search for the band edges): 27 s on 4 vCPUs (Intel Xeon).", "Together these used 45 vCPU-minutes."]}}